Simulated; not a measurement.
{"material": "amorphous SiO₂/largely crystalline HfO₂ with an oxide layer of 75% Ti and 25% Ho", "family": "dipole layers between amorphous silica and largely crystalline hafnia", "design": {"dopant": "Ho", "codopant": "Ti", "share": 75}, "added_cations_1e14_per_cm2": {"Ho": 1.81, "Ti": 5.44}, "method": "Learned potentials made this structure. NEP89 quenched the two films, and PET-MAD relaxed them, and then, with every mass set to 25 u, melted the middle of the stack at 5000 K, held it at 3200 K for 4.5 ps, cooled it to 1400 K in 9 ps and then to 100 K, and relaxed it. r²SCAN in our DFT code at 500 eV (PAW, Γ point, dipole correction) then relaxed it for up to 12 steps, towards 0.12 eV/Å. Atoms tagged 0 stayed where the potentials put them, and those tagged 2 moved as one body. The undoped stacks' and crystalline oxides' values were calculated beforehand in our DFT code, with the same PAW files. A threshold shift is the vacuum step of a blank, which is the same stack with a layer of HfO₂, less this stack's. The learned potential is poor for open 4f shells, so it melted Y in place of Ho, and only the DFT relaxation tells the two apart. There Ho is trivalent, with its 4f electrons held in the core, so their levels are left out of the gap.", "check_against_measurements": "This method missed its check: for six elements, differences between mean shifts were 0.32 V off, where 0.25 was allowed and predicting no change gives 0.44. That supports a large change's direction, and not its size. The other quantities are unchecked. No measured shift was compared for Ho. Measured with Ti alone, in other stacks: about +0.25 V for 1 nm of its oxide (Maeng et al., Applied Physics Letters 96, 082905, 2010).", "limits": "There is no silicon channel, gate metal or fixed charge, and the layer was put at the interface by hand. The potentials have no explicit long-range electrostatics. PET-MAD's energies favour large dipoles more than r²SCAN's do, so it probably exaggerates differences between layers. The slab's free faces can set its gap. The melt's height is fixed by an assumed volume for each oxide, which the added thickness mostly repeats.", "note": "This is one small glass. Its step scatters from glass to glass by 0.6 to 1.2 V, depending on the layer, so only the mean of many is a prediction. A state's shares are as our DFT code divides it among the atoms, and another division would give other shares.", "caution": "Some of these results are doubtful; see the notes after them.", "zero_of_the_shifts": "The blank only adds HfO₂ to HfO₂, which should shift nothing, yet its vacuum step lies 0.26 ± 0.05 V from that of the stack with no layer, for an unknown cause. So the zero of these shifts is unsure by about that much, and those from the blank were mostly more negative than the measured ones. This layer's mean shift is negative from the blank and positive from the stack with no layer, so the calculation doesn't show which way it moves a threshold.", "threshold_shift_of_all_cells_V": {"mean": -0.212, "standard_error": 0.063, "cells": 127, "mean_from_the_stack_with_no_layer": 0.057}, "r2SCAN": {"vacuum_step_hafnia_less_silica_eV": -0.009, "slab_gap_eV": 3.061, "highest_filled_state_shares": {"O": 0.95, "Si": 0.02, "Hf": 0.0, "Ti": 0.01, "Ho": 0.03}, "lowest_empty_state_shares": {"O": 0.27, "Si": 0.0, "Hf": 0.13, "Ti": 0.6, "Ho": 0.0}, "threshold_shift_V": -0.957, "largest_force_left_eV_per_angstrom": 0.076, "dopants": {"Ho": {"effective_coordination_number": 4.51, "oxygen_bond_angstrom": 2.213, "share_of_its_oxygens_on_Si": 0.82, "share_of_its_oxygens_on_Hf": 0.18}, "Ti": {"effective_coordination_number": 4.4, "oxygen_bond_angstrom": 1.862, "share_of_its_oxygens_on_Si": 0.44, "share_of_its_oxygens_on_Hf": 0.52}}, "Si_O_Si_bridges": 41, "oxygens_on_one_Si": 15, "O_O_bonds": 0}, "HSE06_on_that_structure": {"vacuum_step_hafnia_less_silica_eV": -0.04, "slab_gap_eV": 4.217}, "structure_from_the_learned_potentials": {"cell_angstrom": [10.5, 10.5, 29.0], "elements": "O Si Si Si O O O Si O O O O O O O Si O O Si Si O O Si O O Si O O Si O Si O Si O Si O O O Si O O O O O Si Si O O O Si O O O O Si O O Si O O O O O Si O Si O Si Si Si O O O O Hf O O O Hf Hf O Hf O Hf Hf O O Hf O O O O Hf O O O O Hf Hf O O O Hf O O Hf O O O O Hf O Hf Hf O O Hf Hf Hf O O O O O O O O O Hf O O Hf Hf Hf Hf O O O O Hf O O O O O O O O O O Ti Ho Ti Ti Ho O Ti O O O Ti O O O Ti O O", "tags": "00010101100101010011101101110001011110000001000010010101011110101100010112121211111222221212111212222222112122211212121121221211112122121122211111111111111111111111111", "positions_angstrom": [[7.743, 0.365, 5.72], [9.655, 6.299, 8.339], [7.18, 1.645, 6.595], [8.241, 7.489, 10.908], [1.966, 5.513, 5.922], [5.897, 2.074, 11.76], [10.245, 7.582, 7.554], [2.754, 9.548, 10.423], [2.752, 0.662, 10.655], [6.762, 8.245, 5.526], [7.498, 1.3, 8.173], [0.784, 2.152, 11.292], [8.402, 5.485, 7.688], [6.102, 4.389, 10.856], [0.429, 5.288, 8.261], [10.111, 2.735, 12.218], [3.124, 0.401, 6.947], [3.268, 7.054, 7.685], [1.305, 7.921, 12.812], [4.173, 7.282, 13.86], [6.708, 7.86, 10.467], [9.973, 4.476, 5.969], [5.149, 7.663, 10.885], [9.82, 1.865, 13.667], [5.882, 6.712, 7.513], [3.435, 8.184, 16.514], [9.012, 8.928, 11.134], [7.193, 10.493, 10.308], [1.796, 0.036, 7.817], [5.55, 1.588, 6.396], [4.544, 6.226, 8.271], [1.802, 8.747, 11.485], [3.195, 3.532, 8.363], [9.121, 6.734, 9.771], [5.397, 3.6, 12.089], [0.444, 4.032, 12.948], [0.604, 7.527, 19.983], [1.057, 1.199, 8.711], [6.973, 10.341, 8.722], [4.412, 6.795, 5.386], [4.245, 4.676, 7.889], [9.366, 8.758, 5.535], [4.045, 2.17, 8.472], [9.839, 7.463, 16.076], [7.913, 9.271, 6.115], [8.308, 4.665, 6.291], [7.144, 5.593, 5.488], [2.264, 9.379, 8.862], [2.621, 7.023, 13.361], [2.872, 6.86, 6.107], [5.365, 10.351, 8.364], [4.579, 6.525, 9.86], [7.734, 9.245, 7.764], [4.264, 8.993, 10.605], [6.051, 6.814, 5.901], [8.926, 3.782, 11.728], [7.751, 3.126, 6.265], [8.38, 10.378, 11.483], [9.738, 0.138, 15.405], [7.635, 1.58, 15.04], [0.744, 8.895, 13.958], [1.903, 3.441, 7.351], [8.172, 6.523, 12.172], [0.908, 4.65, 6.828], [4.535, 5.892, 14.622], [8.733, 0.714, 14.252], [0.64, 10.018, 6.846], [0.274, 8.526, 6.354], [4.538, 0.976, 7.514], [1.78, 1.857, 10.096], [1.712, 7.989, 5.717], [9.02, 1.343, 11.302], [2.018, 2.426, 14.489], [2.125, 5.768, 21.792], [9.836, 2.259, 19.484], [10.098, 2.273, 21.586], [0.544, 9.517, 17.745], [2.126, 9.269, 21.795], [4.585, 2.285, 19.467], [4.536, 5.991, 19.532], [5.948, 3.907, 19.968], [7.221, 3.903, 18.33], [4.152, 6.87, 17.201], [3.592, 9.267, 23.192], [6.256, 0.524, 22.091], [7.372, 2.276, 21.793], [4.844, 5.774, 21.608], [6.256, 7.522, 22.091], [1.936, 0.713, 16.158], [4.887, 0.521, 23.565], [4.847, 1.936, 15.102], [7.702, 4.024, 23.609], [9.906, 9.178, 19.423], [0.796, 3.945, 19.835], [8.736, 4.037, 19.716], [7.369, 9.274, 21.796], [3.871, 3.919, 12.464], [3.592, 2.267, 23.193], [8.849, 2.273, 23.173], [10.141, 7.523, 23.54], [7.7, 0.525, 23.608], [10.097, 5.772, 21.586], [3.591, 5.768, 23.19], [4.844, 9.273, 21.609], [3.224, 2.103, 17.839], [1.996, 0.4, 18.243], [2.444, 7.517, 23.609], [5.968, 9.377, 18.03], [2.444, 4.018, 23.608], [4.887, 7.519, 23.566], [1.012, 0.518, 22.074], [6.29, 3.891, 13.5], [9.992, 5.812, 19.469], [1.012, 4.018, 22.071], [0.731, 5.683, 17.821], [2.443, 0.517, 23.614], [0.418, 1.964, 15.594], [8.849, 5.772, 23.173], [1.823, 3.989, 17.934], [3.03, 4.01, 16.173], [10.142, 4.019, 23.541], [8.693, 7.386, 19.428], [10.139, 0.522, 23.541], [4.887, 4.021, 23.567], [6.026, 7.602, 19.913], [4.845, 2.274, 21.61], [5.985, 0.573, 19.988], [6.094, 5.729, 18.182], [4.555, 9.242, 19.51], [3.464, 0.475, 19.704], [2.126, 2.266, 21.795], [7.176, 7.728, 18.12], [1.011, 7.519, 22.071], [8.848, 9.272, 23.173], [7.286, 0.525, 18.412], [7.371, 5.773, 21.794], [3.465, 7.582, 19.741], [8.448, 2.217, 17.922], [7.702, 7.522, 23.608], [6.256, 4.023, 22.092], [10.097, 9.272, 21.586], [0.31, 3.934, 16.044], [0.751, 0.498, 19.904], [6.486, 4.189, 16.254], [5.957, 2.19, 18.022], [8.088, 10.287, 13.102], [3.406, 9.399, 17.616], [3.467, 4.292, 19.135], [0.302, 6.694, 12.506], [8.641, 5.413, 17.6], [0.392, 8.842, 15.844], [2.452, 4.524, 13.828], [9.84, 5.583, 16.277], [6.366, 2.9, 14.939], [7.373, 2.732, 10.434], [2.449, 3.342, 9.806], [3.282, 2.176, 15.888], [1.915, 7.873, 16.113], [9.111, 5.343, 14.587], [8.734, 0.506, 19.808], [9.494, 5.419, 12.843], [4.197, 8.43, 15.037], [8.422, 9.36, 17.917], [0.668, 2.162, 17.843], [5.573, 5.915, 16.241], [5.046, 7.442, 12.503], [6.76, 7.162, 16.157]]}, "structure_after_r2SCAN": {"cell_angstrom": [10.5, 10.5, 29.0], "elements": "O Si Si Si O O O Si O O O O O O O Si O O Si Si O O Si O O Si O O Si O Si O Si O Si O O O Si O O O O O Si Si O O O Si O O O O Si O O Si O O O O O Si O Si O Si Si Si O O O O Hf O O O Hf Hf O Hf O Hf Hf O O Hf O O O O Hf O O O O Hf Hf O O O Hf O O Hf O O O O Hf O Hf Hf O O Hf Hf Hf O O O O O O O O O Hf O O Hf Hf Hf Hf O O O O Hf O O O O O O O O O O Ti Ho Ti Ti Ho O Ti O O O Ti O O O Ti O O", "tags": "00010101100101010011101101110001011110000001000010010101011110101100010112121211111222221212111212222222112122211212121121221211112122121122211111111111111111111111111", "positions_angstrom": [[7.743, 0.365, 5.72], [9.655, 6.299, 8.339], [7.18, 1.645, 6.595], [8.258, 7.489, 10.881], [1.966, 5.513, 5.922], [5.932, 2.023, 11.61], [10.245, 7.582, 7.554], [2.81, 9.546, 10.392], [2.818, 0.659, 10.611], [6.762, 8.245, 5.526], [7.498, 1.3, 8.173], [0.805, 2.051, 11.278], [8.402, 5.485, 7.688], [6.115, 4.334, 10.72], [0.429, 5.288, 8.261], [10.11, 2.697, 12.126], [3.124, 0.401, 6.947], [3.268, 7.054, 7.685], [1.352, 7.845, 12.688], [4.191, 7.198, 13.736], [6.742, 7.851, 10.388], [9.973, 4.476, 5.969], [5.19, 7.665, 10.83], [9.78, 1.858, 13.578], [5.882, 6.712, 7.513], [3.456, 8.053, 16.36], [9.046, 8.924, 11.061], [7.193, 10.47, 10.292], [1.796, 0.036, 7.817], [5.55, 1.588, 6.396], [4.544, 6.226, 8.271], [1.856, 8.714, 11.406], [3.195, 3.532, 8.363], [9.15, 6.706, 9.777], [5.427, 3.543, 11.964], [0.467, 3.994, 12.808], [0.648, 7.438, 19.732], [1.057, 1.199, 8.711], [6.973, 10.341, 8.722], [4.412, 6.795, 5.386], [4.245, 4.676, 7.889], [9.366, 8.758, 5.535], [4.045, 2.17, 8.472], [9.857, 7.367, 15.887], [7.913, 9.271, 6.115], [8.308, 4.665, 6.291], [7.144, 5.593, 5.488], [2.264, 9.379, 8.862], [2.653, 6.93, 13.213], [2.872, 6.86, 6.107], [5.365, 10.351, 8.364], [4.583, 6.515, 9.851], [7.734, 9.245, 7.764], [4.323, 9.0, 10.548], [6.051, 6.814, 5.901], [8.945, 3.751, 11.587], [7.751, 3.126, 6.265], [8.401, 10.362, 11.424], [9.822, 0.059, 15.25], [7.657, 1.462, 15.014], [0.804, 8.824, 13.83], [1.903, 3.441, 7.351], [8.168, 6.539, 12.151], [0.908, 4.65, 6.828], [4.54, 5.794, 14.467], [8.756, 0.656, 14.179], [0.64, 10.018, 6.846], [0.274, 8.526, 6.354], [4.538, 0.976, 7.514], [1.812, 1.834, 10.088], [1.712, 7.989, 5.717], [9.035, 1.322, 11.218], [2.079, 2.327, 14.266], [2.176, 5.678, 21.547], [9.899, 2.165, 19.249], [10.149, 2.182, 21.341], [0.605, 9.438, 17.525], [2.177, 9.178, 21.55], [4.658, 2.19, 19.226], [4.605, 5.913, 19.287], [6.004, 3.818, 19.726], [7.293, 3.81, 18.117], [4.224, 6.76, 17.035], [3.642, 9.177, 22.948], [6.307, 0.434, 21.846], [7.422, 2.185, 21.548], [4.894, 5.683, 21.364], [6.307, 7.432, 21.846], [2.018, 0.616, 15.938], [4.937, 0.431, 23.32], [4.91, 1.808, 14.831], [7.752, 3.934, 23.364], [9.95, 9.08, 19.183], [0.868, 3.843, 19.586], [8.798, 3.946, 19.508], [7.419, 9.183, 21.551], [3.911, 3.849, 12.364], [3.642, 2.176, 22.948], [8.899, 2.182, 22.928], [10.191, 7.432, 23.295], [7.751, 0.435, 23.363], [10.148, 5.681, 21.341], [3.641, 5.677, 22.946], [4.894, 9.182, 21.364], [3.289, 2.011, 17.614], [2.069, 0.316, 18.03], [2.494, 7.426, 23.364], [6.012, 9.3, 17.775], [2.494, 3.927, 23.364], [4.938, 7.428, 23.321], [1.062, 0.427, 21.829], [6.367, 3.819, 13.343], [10.057, 5.718, 19.233], [1.062, 3.927, 21.826], [0.812, 5.59, 17.596], [2.494, 0.426, 23.369], [0.503, 1.875, 15.418], [8.899, 5.681, 22.928], [1.907, 3.902, 17.718], [3.135, 3.891, 15.942], [10.192, 3.929, 23.296], [8.751, 7.277, 19.133], [10.19, 0.432, 23.296], [4.938, 3.93, 23.322], [6.086, 7.526, 19.66], [4.895, 2.184, 21.365], [6.048, 0.488, 19.737], [6.2, 5.653, 17.955], [4.611, 9.15, 19.282], [3.524, 0.388, 19.484], [2.177, 2.176, 21.55], [7.22, 7.662, 17.862], [1.062, 7.428, 21.826], [8.898, 9.181, 22.928], [7.35, 0.442, 18.162], [7.421, 5.682, 21.549], [3.528, 7.493, 19.534], [8.524, 2.14, 17.697], [7.752, 7.432, 23.363], [6.307, 3.933, 21.847], [10.147, 9.182, 21.341], [0.459, 3.873, 15.781], [0.806, 0.423, 19.662], [6.54, 4.092, 16.057], [6.018, 2.104, 17.772], [8.095, 10.253, 13.025], [3.431, 9.283, 17.431], [3.543, 4.209, 18.891], [0.329, 6.65, 12.348], [8.74, 5.256, 17.36], [0.436, 8.73, 15.691], [2.471, 4.435, 13.722], [9.939, 5.485, 16.07], [6.411, 2.8, 14.772], [7.409, 2.712, 10.327], [2.443, 3.335, 9.8], [3.358, 2.061, 15.646], [1.942, 7.706, 15.963], [9.122, 5.215, 14.418], [8.786, 0.412, 19.562], [9.514, 5.378, 12.7], [4.211, 8.344, 14.9], [8.479, 9.276, 17.667], [0.733, 2.084, 17.592], [5.649, 5.812, 16.033], [5.106, 7.418, 12.428], [6.81, 7.074, 15.904]]}, "notes_on_the_results": {"known_limit": "Where our DFT code holds a lanthanide's 4f shell in the core, it uses pslibrary's PAW files with an added f projector. That projector was set by agreement with VASP, so a repeat in VASP isn't wholly independent. "}, "run_times": ["melt and quench of 2 cells with the learned potential PET-MAD, 64 runs (167 atoms): 1,998 to 6,622 s each on 4 vCPUs (AMD EPYC, Intel Xeon).", "r²SCAN relaxation in our DFT code, 128 runs (167 atoms): 124 to 1,223 s each on 16 vCPUs (AMD EPYC, Intel Xeon).", "HSE06 single point in our DFT code, 4 runs (167 atoms): 518 to 1,206 s each on 16 vCPUs (AMD EPYC, Intel Xeon)."]}